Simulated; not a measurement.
{"formula": "Pd5Pt6Au", "space_group": "Immm", "property": "Bader charges", "method": {"name": "r²SCAN, with Bader's analysis of the density", "program": "our DFT code", "known_error": "In our tests on over 100 crystals, our DFT code's and VASP's mean charges of an element differed by 0.01 e in the median, and by about 0.3 e at most, in perchlorates, where our DFT code's match a calculation with all the electrons."}, "notes": ["A Bader charge is not an oxidation state: in a salt it's usually smaller, and in an alloy it also counts how the atoms share the space.", "Our own script averages the atoms' charges, and gives any maximum of the density on a bond between two like atoms of a non-metal or metalloid to those atoms.", "Electrons between the atoms, as in an electride, count as an atom's unless the density has a maximum there.", "The values leave out spin–orbit coupling."], "caution": "The crystal's structure or ground state is in some doubt; see the notes after the results.", "values": {"mean_charges_e": {"Pd": 0.15, "Pt": -0.12, "Au": -0.01}, "mean_basin_volumes_Å3": {"Pd": 13.9, "Pt": 16.3, "Au": 15.9}}, "structure": {"cell": {"a": 3.924, "b": 7.94, "c": 11.773}, "sites": [["Pd", "2a", 0, 0, 0], ["Pd", "4i", 0, 0, 0.3334], ["Pd", "4j", 0.5, 0, 0.1674], ["Pt", "4h", 0, 0.2555, 0.5], ["Pt", "8l", 0, 0.2472, 0.1678], ["Au", "2d", 0.5, 0, 0.5]], "relaxed_in": "r²SCAN", "starting_structure": "a calculated one from the Alexandria database"}, "ground_state": {"method": "r²SCAN", "program": "our DFT code", "energy_above_hull_meV_per_atom": 34, "magnetic_order": "ferromagnetic", "kind_of_order_is_decided_in_this_method": false}, "notes_on_the_results": {"notes": ["The remaining notes are on the crystal's structure and ground state.", "The magnetic order is undecided, since the lowest states are too close to rank with confidence. DFT often gives a metal weak moments that the real one lacks, so this one's may not be real.", "The moments vanish in a run with spin–orbit coupling, so the magnetic order that is given may exist only without it."]}, "run_times": {"this_property": ["Our DFT code, r²SCAN single point with Bader charges (12 atoms, 540 k-points, spin-polarised): 69 s on 16 vCPUs (AMD EPYC)."]}}